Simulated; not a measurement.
{"formula": "Sc5Au2", "space_group": "Ibam", "property": "electric field gradients and quadrupole couplings", "method": {"name": "r²SCAN", "program": "dft", "known_error": "These runs use the DFT code's usual PAW data, as the ground state did."}, "notes": ["The gradients are for atoms at rest. Vzz is the tensor's principal value of largest size. A coupling is the size of eQVzz/h, for the isotope's tabulated quadrupole moment Q (Stone, IAEA, INDC(NDS)-0833, 2021). A site's number counts its element's sites in the structure's order.", "Spin–orbit coupling is left out, which can move the gradients at and beside Au. In our tests it moved some heavy elements' by next to nothing, and Bi's in Bi₂Se₃ by over half.", "The gradients are those of the magnetic state, whose order, uneven filling of the orbitals or slight distortion can give a site a gradient or an asymmetry that the structure's symmetry forbids. Where it makes a site's atoms differ, the largest is given. An NQR line leaves out the hyperfine field of that order, which would split it."], "caution": "Some of these results are doubtful; see the notes after them.", "structure": {"cell": {"a": 6.668, "b": 14.41, "c": 6.327}, "sites": [["Sc", "4a", 0, 0, 0.25], ["Sc", "8g", 0, 0.2289, 0.25], ["Sc", "8j", 0.1447, 0.4122, 0], ["Au", "8j", 0.2515, 0.6181, 0]], "relaxed_in": "r²SCAN", "starting_structure": "a calculated one from the Alexandria database"}, "values": {"sites": {"Sc1": {"Vzz_1e21_V_per_m2": 1.16, "asymmetry": 0.81, "isotope": "45Sc", "quadrupole_coupling_size_MHz": 6.17, "highest_NQR_line_MHz": 1.23}, "Sc2": {"Vzz_1e21_V_per_m2": 1.91, "asymmetry": 0.06, "isotope": "45Sc", "quadrupole_coupling_size_MHz": 10.1, "highest_NQR_line_MHz": 2.17}, "Sc3": {"Vzz_1e21_V_per_m2": 1.89, "asymmetry": 0.45, "isotope": "45Sc", "quadrupole_coupling_size_MHz": 10.1, "highest_NQR_line_MHz": 2.11}, "Au": {"Vzz_1e21_V_per_m2": 15.5, "asymmetry": 0.62, "Vzz_axis": "towards a neighbouring Sc", "isotope": "197Au", "quadrupole_coupling_size_MHz": 205, "highest_NQR_line_MHz": 109}}}, "ground_state": {"method": "r²SCAN", "program": "dft", "energy_above_hull_meV_per_atom": 75, "magnetic_order": "ferromagnetic", "kind_of_order_is_decided_in_this_method": false}, "notes_on_the_results": {"notes": ["By Löwdin's projections in the DFT code, Au's d orbitals hold 9.50 electrons, and dxy + dx²−y² − (dxz + dyz)/2 − dz² is +0.01, with z along the axis of Vzz. These counts move charge from anions to cations, so they compare only between sites with like neighbours, and to about 0.03 electron. A positive imbalance makes Vzz more positive, but uneven p orbitals, which aren't counted, often outweigh it.", "The gradient at Au is less sure than the known error says. Those of linear gold(I) were 11 to 38% too small, and those of square-planar gold(III) up to 1.9 mm/s off, most of all where the measured one is near zero.", "At Sc1, Sc2 and Sc3, a coarser mesh of k-points may change the gradient by up to a quarter, or by 0.04 × 10²¹ V/m² where it is small.", "Where the asymmetry is near 1, Vzz's sign and axis say little.", "The remaining notes are on the crystal's structure and ground state.", "The magnetic order is undecided, since the lowest states are too close to rank with confidence. DFT often gives a metal weak moments that the real one lacks, so this one's may not be real."]}, "run_times": {"this_property": ["r²SCAN single point with electric field gradients (14 atoms, 600 k-points, spin-polarised): 2.0 min on 16 vCPUs (Intel Xeon).", "r²SCAN single point with electric field gradients on a coarser k-mesh as a check (14 atoms, 320 k-points, spin-polarised): 2.4 min on 16 vCPUs (Intel Xeon).", "r²SCAN single point (14 atoms, 320 k-points, spin-polarised): 34 s on 16 vCPUs (AMD EPYC).", "Together these used 80 vCPU-minutes."]}}